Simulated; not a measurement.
{"pair": "Mn–Fe", "atomic_numbers": [25, 26], "series": ["Short-range repulsion between Mn and another atom", "Short-range repulsion between Fe and another atom"], "about": "The energy of two neutral atoms as they're pushed together, over that of the separate atoms in the same method. It sets how an ion scatters and slows in plasma etching, sputtering and implantation. Each value is that of the lowest electronic state found with the nuclei at rest. A real collision can be too fast to stay in that state, and can eject electrons, and in a solid the neighbours change the last few eV.", "method": "All-electron calculations in PySCF, spin-unrestricted, with scalar relativity (spin-free X2C), Gaussian nuclei, density fitting and no spin–orbit coupling. The basis is Dyall's uncontracted all-electron triple-zeta one, to which we added even-tempered diffuse functions, and d and f functions in its gaps. It has no counterpoise correction. Of the functionals, r²SCAN is the main one, and only ωB97M-V has a term for dispersion.", "search": "At each distance r²SCAN searched the spins and the numbers of filled σ, π, δ and φ orbitals, in the like double-zeta basis, with real orbitals and the symmetry C2v. It moved one electron at a time, tried the neighbouring distances' configurations and orbitals, and tried opposite spins on the two atoms. The other methods ranked up to twelve of its configurations within 2 eV of its lowest, in that basis. Its own lowest few and each of theirs were then run in the triple-zeta basis, where each method gives its lowest. They all start from r²SCAN's orbitals, so they can miss a state that it puts higher or lacks, as where Hartree–Fock would part the two spins further, or slide into another of the same symmetry. No solution's stability was tested, so one may be a saddle point, and too high. For each free atom, up to eight within 2 eV were run in every method. A d-block atom was also run from every high-spin filling of its s and d orbitals, and of their hybrids. Under about 100 eV, Hartree–Fock then made a like search of its own for the pair, and gives the lower of its two results. MP2 and CCSD(T) weren't run on that search's states.", "correlated_methods": "CCSD(T) is unrestricted MP2 in the triple-zeta basis, plus the difference between CCSD(T) and MP2 in the double-zeta one, without its highest empty orbitals. For the pair it's the lowest over the configurations that are lowest in r²SCAN, ωB97M-V or MP2. A run with an amplitude over 0.6 has broken down, and isn't counted, for the pair or for an atom. CCSD(T) also needs the same Hartree–Fock determinant in both bases. So under 100 eV it isn't given where a jump in the difference between their MP2 correlation energies suggests otherwise, as at about 0.2% of points. MP2 and CCSD(T) correlate the outer 31 of the 51 electrons, and are given only at distances where a gap still lies between those and the rest. In MP2 tests of four heavy pairs that freeze shallow shells, that raised the repulsion by up to 4% at 20 to 110 eV, and by up to 16% at a few eV.", "formulas": "ZBL, Kr–C and Molière aren't calculations of this pair. They're the general screened Coulomb formulas that simulators of sputtering and implantation use, with the last two on Firsov's screening length, as in SDTrimSP's manual (Mutzke et al., report IPP 2019-02).", "numerical_checks": "A sample of 89 pairs was searched again, about twice as widely. Atoms with open d shells are the hardest to search, and there is one such atom in 39 of those pairs, and two in 14. Of the sample's 1845 distances, the second search was over 0.05 eV lower at 5 (at worst by 0.08 eV, for Mg–La at 2.2 Å, or 4% of its energy of 2.11 eV), and the first at 4 (at worst by 0.12 eV, for Br–Zr at 2 Å, or 7.1% of its energy of -1.67 eV). At 24 test geometries of 12 pairs, a much finer grid, exact integrals on the same density, and dropping fewer nearly dependent functions each moved r²SCAN's repulsion by at most 0.004 eV, and at most 0.7%.", "lab_check": "This sort of pair hasn't been checked against measurements, which we have only for pairs of noble gases. Pairs of noble gases missed our check against 26 curves of 14 pairs, which were fitted to the scattering of fast beams between 1954 and 1974, and mostly come from one review (Leonas, Sov. Phys. Usp. 15, 266 (1973)). At the middles of those curves, from 0.4 to 78 eV, r²SCAN's closest approach is off by a mean 5.4% (the mark was 5%, the signed mean is +3.7% and the worst 13%), CCSD(T)'s by 5.4% and the ZBL formula's by 9.7%. In its changes between pairs, of a mean 0.61 Å, r²SCAN is off by 21% (the mark was a third), with the right sign in 219 of the 222 over 0.1 Å.", "doubts": ["Some of these results are doubtful; see the notes after them."], "free_atoms_in_r²SCAN": {"Mn": {"spin": 5, "highest_filled_level_eV": -4.55}, "Fe": {"spin": 4, "highest_filled_level_eV": -4.53}}, "energies_eV": [{"distance_Å": 0.2, "r²SCAN": 11812.9, "LDA": 11789.8, "PBE0": 11807.9, "ωB97M-V": 11813.5, "Hartree–Fock": 11824.2, "ZBL": 11682.4, "Kr–C": 11701.7, "Molière": 11354.6}, {"distance_Å": 0.25, "r²SCAN": 7155.5, "LDA": 7137.9, "PBE0": 7151.7, "ωB97M-V": 7156.2, "Hartree–Fock": 7161.2, "MP2": 7158.6, "CCSD(T)": 7159.0, "ZBL": 7212.7, "Kr–C": 7306.1, "Molière": 7236.1}, {"distance_Å": 0.3, "r²SCAN": 4587.9, "LDA": 4573.1, "PBE0": 4584.9, "ωB97M-V": 4588.4, "Hartree–Fock": 4592.4, "MP2": 4589.3, "CCSD(T)": 4589.9, "ZBL": 4712.7, "Kr–C": 4826.7, "Molière": 4924.1}, {"distance_Å": 0.35, "r²SCAN": 3106.4, "LDA": 3093.5, "PBE0": 3104.4, "ωB97M-V": 3107.6, "Hartree–Fock": 3112.8, "MP2": 3109.0, "CCSD(T)": 3109.4, "ZBL": 3211.4, "Kr–C": 3318.7, "Molière": 3507.9}, {"distance_Å": 0.4, "r²SCAN": 2200.1, "LDA": 2189.4, "PBE0": 2198.7, "ωB97M-V": 2201.5, "Hartree–Fock": 2206.8, "MP2": 2202.1, "CCSD(T)": 2203.2, "ZBL": 2261.5, "Kr–C": 2352.0, "Molière": 2582.2}, {"distance_Å": 0.45, "r²SCAN": 1567.7, "LDA": 1558.6, "PBE0": 1566.6, "ωB97M-V": 1568.9, "Hartree–Fock": 1574.8, "MP2": 1568.9, "CCSD(T)": 1570.3, "ZBL": 1635.3, "Kr–C": 1707.6, "Molière": 1946.7}, {"distance_Å": 0.5, "r²SCAN": 1089.0, "LDA": 1081.7, "PBE0": 1088.0, "ωB97M-V": 1090.1, "Hartree–Fock": 1094.1, "MP2": 1089.3, "CCSD(T)": 1090.7, "ZBL": 1208.5, "Kr–C": 1264.8, "Molière": 1493.9}, {"distance_Å": 0.6, "r²SCAN": 548.0, "LDA": 542.8, "PBE0": 547.8, "ωB97M-V": 549.5, "Hartree–Fock": 553.3, "MP2": 547.3, "CCSD(T)": 549.5, "ZBL": 694.8, "Kr–C": 728.2, "Molière": 913.5}, {"distance_Å": 0.7, "r²SCAN": 293.6, "LDA": 289.5, "PBE0": 293.9, "ωB97M-V": 295.4, "Hartree–Fock": 300.6, "MP2": 292.9, "CCSD(T)": 295.6, "ZBL": 420.8, "Kr–C": 441.0, "Molière": 578.1}, {"distance_Å": 0.8, "r²SCAN": 166.0, "LDA": 162.0, "PBE0": 166.6, "ωB97M-V": 167.8, "Hartree–Fock": 174.8, "MP2": 164.4, "CCSD(T)": 168.1, "ZBL": 264.8, "Kr–C": 277.6, "Molière": 374.4}, {"distance_Å": 0.9, "r²SCAN": 95.35, "LDA": 91.45, "PBE0": 96.16, "ωB97M-V": 97.23, "Hartree–Fock": 105.9, "MP2": 92.71, "CCSD(T)": 97.45, "ZBL": 171.7, "Kr–C": 180.1, "Molière": 246.6}, {"distance_Å": 1.0, "r²SCAN": 54.19, "LDA": 50.26, "PBE0": 55.34, "ωB97M-V": 56.22, "Hartree–Fock": 66.56, "MP2": 49.74, "CCSD(T)": 56.24, "ZBL": 114.1, "Kr–C": 119.5, "Molière": 164.5}, {"distance_Å": 1.1, "r²SCAN": 30.03, "LDA": 26.06, "PBE0": 31.51, "ωB97M-V": 32.23, "Hartree–Fock": 44.01, "MP2": 24.25, "CCSD(T)": 32.0, "ZBL": 77.37, "Kr–C": 80.72, "Molière": 110.8}, {"distance_Å": 1.2, "r²SCAN": 16.36, "LDA": 12.2, "PBE0": 18.14, "ωB97M-V": 18.81, "Hartree–Fock": 31.15, "MP2": 9.834, "CCSD(T)": 18.43, "ZBL": 53.4, "Kr–C": 55.3, "Molière": 75.33}, {"distance_Å": 1.3, "r²SCAN": 8.982, "LDA": 4.908, "PBE0": 10.79, "ωB97M-V": 11.43, "Hartree–Fock": 23.42, "MP2": 3.12, "CCSD(T)": 11.01, "ZBL": 37.46, "Kr–C": 38.31, "Molière": 51.56}, {"distance_Å": 1.4, "r²SCAN": 5.158, "LDA": 1.102, "PBE0": 7.121, "ωB97M-V": 7.747, "Hartree–Fock": 17.61, "MP2": -1.028, "CCSD(T)": 7.19, "ZBL": 26.66, "Kr–C": 26.77, "Molière": 35.5}, {"distance_Å": 1.5, "r²SCAN": 2.99, "LDA": -0.897, "PBE0": 5.161, "ωB97M-V": 5.907, "Hartree–Fock": 13.18, "MP2": -6.642, "CCSD(T)": 5.142, "ZBL": 19.23, "Kr–C": 18.84, "Molière": 24.56}, {"distance_Å": 1.6, "r²SCAN": 1.956, "LDA": -1.79, "PBE0": 3.734, "ωB97M-V": 4.477, "Hartree–Fock": 10.09, "MP2": 1.979, "CCSD(T)": 4.064, "ZBL": 14.05, "Kr–C": 13.34, "Molière": 17.07}, {"distance_Å": 1.8, "r²SCAN": 0.373, "LDA": -1.93, "PBE0": 1.893, "ωB97M-V": 2.442, "Hartree–Fock": 5.978, "MP2": 2.488, "CCSD(T)": 2.481, "ZBL": 7.753, "Kr–C": 6.784, "Molière": 8.343}, {"distance_Å": 2.0, "r²SCAN": -0.57, "LDA": -1.792, "PBE0": 0.365, "ωB97M-V": 1.105, "Hartree–Fock": 3.615, "MP2": 0.834, "CCSD(T)": 1.083, "ZBL": 4.448, "Kr–C": 3.5, "Molière": 4.127}, {"distance_Å": 2.2, "r²SCAN": -1.292, "LDA": -2.008, "PBE0": -0.409, "ωB97M-V": 0.352, "Hartree–Fock": 2.06, "MP2": 0.095, "CCSD(T)": 0.345, "ZBL": 2.634, "Kr–C": 1.826, "Molière": 2.063}], "closest_approach": {"about": "The turning point of a head-on collision with that energy in the centre-of-mass frame, by interpolating each method's energies.", "values": [{"energy_eV": 1, "distance_Å": {"r²SCAN": 1.709, "LDA": 1.404, "PBE0": 1.905, "ωB97M-V": 2.021, "MP2": 1.975, "CCSD(T)": 2.016, "ZBL": 2.597, "Kr–C": 2.387, "Molière": 2.411}, "formulas'_errors_in_%_of_r²SCAN's_distance": {"ZBL": 51.9, "Kr–C": 39.7, "Molière": 41.1}, "of_the_methods_but_Hartree–Fock": {"spread_in_%_of_r²SCAN's_distance": 36.1, "against_ZBL": "all stop the atoms closer together"}}, {"energy_eV": 3, "distance_Å": {"r²SCAN": 1.499, "LDA": 1.342, "PBE0": 1.671, "ωB97M-V": 1.736, "Hartree–Fock": 2.069, "MP2": 1.302, "CCSD(T)": 1.731, "ZBL": 2.149, "Kr–C": 2.047, "Molière": 2.092}, "formulas'_errors_in_%_of_r²SCAN's_distance": {"ZBL": 43.4, "Kr–C": 36.5, "Molière": 39.5}, "of_the_methods_but_Hartree–Fock": {"spread_in_%_of_r²SCAN's_distance": 29.0, "against_ZBL": "all stop the atoms closer together"}}, {"energy_eV": 10, "distance_Å": {"r²SCAN": 1.282, "LDA": 1.224, "PBE0": 1.317, "ωB97M-V": 1.331, "Hartree–Fock": 1.603, "MP2": 1.198, "CCSD(T)": 1.321, "ZBL": 1.713, "Kr–C": 1.685, "Molière": 1.749}, "formulas'_errors_in_%_of_r²SCAN's_distance": {"ZBL": 33.6, "Kr–C": 31.5, "Molière": 36.5}, "of_the_methods_but_Hartree–Fock": {"spread_in_%_of_r²SCAN's_distance": 10.4, "against_ZBL": "all stop the atoms closer together"}}, {"energy_eV": 30, "distance_Å": {"r²SCAN": 1.1, "LDA": 1.079, "PBE0": 1.109, "ωB97M-V": 1.113, "Hartree–Fock": 1.212, "MP2": 1.072, "CCSD(T)": 1.112, "ZBL": 1.365, "Kr–C": 1.368, "Molière": 1.446}, "formulas'_errors_in_%_of_r²SCAN's_distance": {"ZBL": 24.1, "Kr–C": 24.3, "Molière": 31.4}, "of_the_methods_but_Hartree–Fock": {"spread_in_%_of_r²SCAN's_distance": 3.7, "against_ZBL": "all stop the atoms closer together"}}, {"energy_eV": 100, "distance_Å": {"r²SCAN": 0.891, "LDA": 0.885, "PBE0": 0.893, "ωB97M-V": 0.895, "Hartree–Fock": 0.912, "MP2": 0.887, "CCSD(T)": 0.895, "ZBL": 1.033, "Kr–C": 1.045, "Molière": 1.126}, "formulas'_errors_in_%_of_r²SCAN's_distance": {"ZBL": 15.9, "Kr–C": 17.2, "Molière": 26.4}, "of_the_methods_but_Hartree–Fock": {"spread_in_%_of_r²SCAN's_distance": 1.2, "against_ZBL": "all stop the atoms closer together"}}, {"energy_eV": 300, "distance_Å": {"r²SCAN": 0.696, "LDA": 0.694, "PBE0": 0.697, "ωB97M-V": 0.697, "Hartree–Fock": 0.7, "MP2": 0.696, "CCSD(T)": 0.698, "ZBL": 0.772, "Kr–C": 0.783, "Molière": 0.853}, "formulas'_errors_in_%_of_r²SCAN's_distance": {"ZBL": 10.9, "Kr–C": 12.4, "Molière": 22.4}, "of_the_methods_but_Hartree–Fock": {"spread_in_%_of_r²SCAN's_distance": 0.5, "against_ZBL": "all stop the atoms closer together"}}, {"energy_eV": 1000, "distance_Å": {"r²SCAN": 0.512, "LDA": 0.511, "PBE0": 0.512, "ωB97M-V": 0.512, "Hartree–Fock": 0.513, "MP2": 0.512, "CCSD(T)": 0.512, "ZBL": 0.533, "Kr–C": 0.541, "Molière": 0.581}, "formulas'_errors_in_%_of_r²SCAN's_distance": {"ZBL": 4.1, "Kr–C": 5.7, "Molière": 13.5}, "of_the_methods_but_Hartree–Fock": {"spread_in_%_of_r²SCAN's_distance": 0.2, "against_ZBL": "all stop the atoms closer together"}}, {"energy_eV": 3000, "distance_Å": {"r²SCAN": 0.3548, "LDA": 0.3542, "PBE0": 0.3547, "ωB97M-V": 0.3549, "Hartree–Fock": 0.3551, "MP2": 0.3549, "CCSD(T)": 0.355, "ZBL": 0.3594, "Kr–C": 0.3643, "Molière": 0.375}, "formulas'_errors_in_%_of_r²SCAN's_distance": {"ZBL": 1.3, "Kr–C": 2.7, "Molière": 5.7}, "of_the_methods_but_Hartree–Fock": {"spread_in_%_of_r²SCAN's_distance": 0.2, "against_ZBL": "all stop the atoms closer together"}}]}, "momentum_transfer_cross_section": {"about": "The classical scattering integral of 1 − cos θ over the impact area, at that energy in the centre-of-mass frame, by our own quadrature. A calculated curve counts only where it's positive, so the pair's attraction is left out. The nuclear stopping is the energy that the moving atom loses to one at rest, integrated over the impact area, and so is that area times half its loss in a head-on collision. It's for the elements' mean masses, and leaves out electronic stopping.", "values": [{"energy_eV": 100, "area_Å²": {"r²SCAN": 2.85, "LDA": 2.82, "PBE0": 2.85, "ωB97M-V": 2.86, "MP2": 2.83, "CCSD(T)": 2.86, "ZBL": 3.98, "Kr–C": 4.07, "Molière": 4.66}, "formulas'_errors_in_%_of_r²SCAN's_area": {"ZBL": 39.7, "Kr–C": 42.7, "Molière": 63.6}, "nuclear_stopping": {"Mn on Fe": {"energy_in_the_laboratory_eV": 198, "eV_Å²": {"r²SCAN": 283.0, "ZBL": 395.0}}, "Fe on Mn": {"energy_in_the_laboratory_eV": 202, "eV_Å²": {"r²SCAN": 287.0, "ZBL": 402.0}}}}, {"energy_eV": 300, "area_Å²": {"r²SCAN": 1.81, "LDA": 1.81, "PBE0": 1.81, "ωB97M-V": 1.81, "MP2": 1.82, "CCSD(T)": 1.82, "ZBL": 2.3, "Kr–C": 2.36, "Molière": 2.79}, "formulas'_errors_in_%_of_r²SCAN's_area": {"ZBL": 26.7, "Kr–C": 30.2, "Molière": 53.7}, "nuclear_stopping": {"Mn on Fe": {"energy_in_the_laboratory_eV": 595, "eV_Å²": {"r²SCAN": 540.0, "ZBL": 684.0}}, "Fe on Mn": {"energy_in_the_laboratory_eV": 605, "eV_Å²": {"r²SCAN": 549.0, "ZBL": 695.0}}}}, {"energy_eV": 1000, "area_Å²": {"r²SCAN": 1.0, "LDA": 1.0, "PBE0": 1.0, "ωB97M-V": 1.0, "MP2": 1.01, "CCSD(T)": 1.0, "ZBL": 1.15, "Kr–C": 1.18, "Molière": 1.39}, "formulas'_errors_in_%_of_r²SCAN's_area": {"ZBL": 14.0, "Kr–C": 17.5, "Molière": 38.2}, "nuclear_stopping": {"Mn on Fe": {"energy_in_the_laboratory_eV": 1984, "eV_Å²": {"r²SCAN": 996.0, "ZBL": 1140.0}}, "Fe on Mn": {"energy_in_the_laboratory_eV": 2017, "eV_Å²": {"r²SCAN": 1010.0, "ZBL": 1150.0}}}}, {"energy_eV": 3000, "area_Å²": {"r²SCAN": 0.531, "LDA": 0.529, "PBE0": 0.53, "ωB97M-V": 0.53, "MP2": 0.531, "CCSD(T)": 0.531, "ZBL": 0.548, "Kr–C": 0.565, "Molière": 0.627}, "formulas'_errors_in_%_of_r²SCAN's_area": {"ZBL": 3.2, "Kr–C": 6.4, "Molière": 18.1}, "nuclear_stopping": {"Mn on Fe": {"energy_in_the_laboratory_eV": 5951, "eV_Å²": {"r²SCAN": 1580.0, "ZBL": 1630.0}}, "Fe on Mn": {"energy_in_the_laboratory_eV": 6050, "eV_Å²": {"r²SCAN": 1600.0, "ZBL": 1660.0}}}}]}, "electronic_states": {"about": "In r²SCAN. The screening is the energy as a share of the bare nuclei's repulsion. The spin is the excess of electrons with one spin over those with the other, or 2S. Where S² is well over S(S + 1), the determinant mixes several spin states, and its spin needn't be the true ground state's. Other methods' spins are given where their lowest configuration's differs. A dipole is positive if the second atom's end is. The next configuration's energy is over the lowest's, and is given only where one that was run lies within 1 eV. It has to differ in its numbers of σ, π, δ or φ electrons, or of doubly filled orbitals.", "values": [{"distance_Å": 0.2, "screening": 0.252, "electrons": "22 σ, 24 π, 5 δ", "spin": 1, "S²": 1.36, "highest_filled_level_eV": -5.42, "dipole_D": 0.25, "next_configuration_eV": 0.52, "starts_tried": 17}, {"distance_Å": 0.25, "screening": 0.191, "electrons": "22 σ, 24 π, 5 δ", "spin": 1, "S²": 1.38, "highest_filled_level_eV": -4.4, "dipole_D": 0.1, "next_configuration_eV": 0.83, "starts_tried": 16}, {"distance_Å": 0.3, "screening": 0.147, "electrons": "23 σ, 24 π, 4 δ", "spin": 1, "S²": 0.76, "highest_filled_level_eV": -4.34, "dipole_D": 0.05, "next_configuration_eV": 0.09, "starts_tried": 12}, {"distance_Å": 0.35, "screening": 0.116, "electrons": "23 σ, 24 π, 4 δ", "spin": 1, "S²": 0.77, "highest_filled_level_eV": -3.68, "dipole_D": -2.12, "starts_tried": 8}, {"distance_Å": 0.4, "screening": 0.094, "electrons": "23 σ, 24 π, 4 δ", "spin": 1, "S²": 0.76, "highest_filled_level_eV": -4.83, "dipole_D": -1.25, "starts_tried": 15}, {"distance_Å": 0.45, "screening": 0.0754, "electrons": "24 σ, 23 π, 4 δ", "spin": 1, "S²": 0.77, "highest_filled_level_eV": -4.86, "dipole_D": -0.77, "starts_tried": 11}, {"distance_Å": 0.5, "screening": 0.0582, "electrons": "24 σ, 23 π, 4 δ", "spin": 1, "S²": 0.76, "highest_filled_level_eV": -4.19, "dipole_D": -0.54, "spin_in_other_methods": {"Hartree–Fock": 3}, "next_configuration_eV": 0.24, "starts_tried": 18}, {"distance_Å": 0.6, "screening": 0.0351, "electrons": "25 σ, 22 π, 4 δ", "spin": 3, "S²": 3.75, "highest_filled_level_eV": -4.44, "dipole_D": -0.21, "next_configuration_eV": 0.34, "starts_tried": 24}, {"distance_Å": 0.7, "screening": 0.022, "electrons": "24 σ, 22 π, 5 δ", "spin": 3, "S²": 3.77, "highest_filled_level_eV": -4.23, "dipole_D": -0.74, "next_configuration_eV": 0.67, "starts_tried": 28}, {"distance_Å": 0.8, "screening": 0.0142, "electrons": "24 σ, 21 π, 6 δ", "spin": 3, "S²": 3.76, "highest_filled_level_eV": -3.26, "dipole_D": -0.56, "next_configuration_eV": 0.14, "starts_tried": 23}, {"distance_Å": 0.9, "screening": 0.00917, "electrons": "24 σ, 21 π, 6 δ", "spin": 3, "S²": 3.77, "highest_filled_level_eV": -3.42, "dipole_D": -0.73, "next_configuration_eV": 0.2, "starts_tried": 21}, {"distance_Å": 1.0, "screening": 0.00579, "electrons": "24 σ, 21 π, 6 δ", "spin": 3, "S²": 3.77, "highest_filled_level_eV": -3.42, "dipole_D": -0.69, "next_configuration_eV": 0.04, "starts_tried": 18}, {"distance_Å": 1.1, "screening": 0.00353, "electrons": "25 σ, 20 π, 6 δ", "spin": 3, "S²": 3.76, "highest_filled_level_eV": -3.64, "dipole_D": -0.23, "next_configuration_eV": 0.18, "starts_tried": 19}, {"distance_Å": 1.2, "screening": 0.0021, "electrons": "25 σ, 20 π, 6 δ", "spin": 3, "S²": 3.77, "highest_filled_level_eV": -3.7, "dipole_D": -0.24, "spin_in_other_methods": {"LDA": 1, "PBE0": 1, "ωB97M-V": 1, "Hartree–Fock": 1, "MP2": 1}, "next_configuration_eV": 0.33, "starts_tried": 35}, {"distance_Å": 1.3, "screening": 0.00125, "electrons": "25 σ, 20 π, 6 δ", "spin": 3, "S²": 3.77, "highest_filled_level_eV": -3.74, "dipole_D": -0.26, "spin_in_other_methods": {"LDA": 1, "PBE0": 1, "ωB97M-V": 1, "Hartree–Fock": 1, "MP2": 1}, "next_configuration_eV": 0.13, "starts_tried": 41}, {"distance_Å": 1.4, "screening": 0.000772, "electrons": "24 σ, 21 π, 6 δ", "spin": 3, "S²": 3.82, "highest_filled_level_eV": -2.64, "dipole_D": -0.22, "spin_in_other_methods": {"LDA": 1, "PBE0": 1, "ωB97M-V": 1, "MP2": 1, "CCSD(T)": 1}, "next_configuration_eV": 0.01, "starts_tried": 39}, {"distance_Å": 1.5, "screening": 0.000479, "electrons": "24 σ, 21 π, 6 δ", "spin": 3, "S²": 3.83, "highest_filled_level_eV": -3.03, "dipole_D": -0.26, "spin_in_other_methods": {"MP2": 1}, "next_configuration_eV": 0.23, "starts_tried": 38}, {"distance_Å": 1.6, "screening": 0.000334, "electrons": "24 σ, 22 π, 5 δ", "spin": 3, "S²": 4.92, "highest_filled_level_eV": -3.23, "dipole_D": 0.27, "next_configuration_eV": 0.04, "starts_tried": 53}, {"distance_Å": 1.8, "screening": 7.17e-05, "electrons": "24 σ, 22 π, 5 δ", "spin": 3, "S²": 5.41, "highest_filled_level_eV": -3.39, "dipole_D": 0.29, "spin_in_other_methods": {"LDA": 5, "Hartree–Fock": 9}, "next_configuration_eV": 0.25, "starts_tried": 63}, {"distance_Å": 2.0, "screening": -0.000122, "electrons": "25 σ, 22 π, 4 δ", "spin": 9, "S²": 24.89, "highest_filled_level_eV": -4.07, "dipole_D": -0.07, "spin_in_other_methods": {"LDA": 3, "Hartree–Fock": 3}, "next_configuration_eV": 0.31, "starts_tried": 45}, {"distance_Å": 2.2, "screening": -0.000304, "electrons": "25 σ, 22 π, 4 δ", "spin": 9, "S²": 24.93, "highest_filled_level_eV": -4.21, "dipole_D": -0.22, "spin_in_other_methods": {"Hartree–Fock": 11}, "next_configuration_eV": 0.33, "starts_tried": 50}]}, "convergence_with_the_basis": [{"distance_Å": 0.35, "r²SCAN_eV": {"double_zeta": 3167.4, "triple_zeta": 3106.4, "quadruple_zeta": 3104.0}, "triple_over_quadruple_in_%": 0.1}, {"distance_Å": 0.7, "r²SCAN_eV": {"double_zeta": 303.5, "triple_zeta": 293.6, "quadruple_zeta": 292.7}, "triple_over_quadruple_in_%": 0.3}, {"distance_Å": 1.1, "r²SCAN_eV": {"double_zeta": 30.84, "triple_zeta": 30.03, "quadruple_zeta": 29.99}, "triple_over_quadruple_in_%": 0.1}, {"distance_Å": 1.5, "r²SCAN_eV": {"double_zeta": 3.089, "triple_zeta": 2.99, "quadruple_zeta": 2.969}, "triple_over_quadruple_in_%": 0.7}], "against_VASP": {"about": "How close VASP's PAW files can come. These are other runs than those above: r²SCAN without spin and with Fermi smearing of 0.3 eV, for the pair and its atoms, so that both codes treat spin and occupations alike. The values are free energies. VASP had its PBE-made files, a cubic box of 11 Å and the stated cutoff. Its error is against PySCF with all electrons, and includes those of its frozen cores, its overlapping spheres, its cutoff and its box, and that of PySCF's basis. The box's reached 3.5% in tests with Cs, at 3 eV. VASP's error is given as a percentage only where the all-electron repulsion is over 3 eV. A null is a run that didn't converge or finish, as VASP's may not where its spheres overlap far.", "values": [{"distance_Å": 0.9, "all_electrons_eV": 87.76, "VASP_eV": {"Mn and Fe at 400 eV": 43.24, "Mn_pv and Fe_pv at 400 eV": 100.4, "Mn_sv_GW and Fe_sv_GW at 900 eV": 142.3}, "error_in_%": {"Mn and Fe at 400 eV": -50.7, "Mn_pv and Fe_pv at 400 eV": 14.4, "Mn_sv_GW and Fe_sv_GW at 900 eV": 62.2}}, {"distance_Å": 1.0, "all_electrons_eV": 46.52, "VASP_eV": {"Mn and Fe at 400 eV": 17.85, "Mn_pv and Fe_pv at 400 eV": 48.18, "Mn_sv_GW and Fe_sv_GW at 900 eV": 68.94}, "error_in_%": {"Mn and Fe at 400 eV": -61.6, "Mn_pv and Fe_pv at 400 eV": 3.6, "Mn_sv_GW and Fe_sv_GW at 900 eV": 48.2}}, {"distance_Å": 1.1, "all_electrons_eV": 22.26, "VASP_eV": {"Mn and Fe at 400 eV": 4.93, "Mn_pv and Fe_pv at 400 eV": 22.9, "Mn_sv_GW and Fe_sv_GW at 900 eV": 31.14}, "error_in_%": {"Mn and Fe at 400 eV": -77.9, "Mn_pv and Fe_pv at 400 eV": 2.9, "Mn_sv_GW and Fe_sv_GW at 900 eV": 39.9}}, {"distance_Å": 1.2, "all_electrons_eV": 8.502, "VASP_eV": {"Mn and Fe at 400 eV": -0.745, "Mn_pv and Fe_pv at 400 eV": 10.79, "Mn_sv_GW and Fe_sv_GW at 900 eV": 11.88}, "error_in_%": {"Mn and Fe at 400 eV": -108.8, "Mn_pv and Fe_pv at 400 eV": 27.0, "Mn_sv_GW and Fe_sv_GW at 900 eV": 39.7}}, {"distance_Å": 1.3, "all_electrons_eV": 1.078, "VASP_eV": {"Mn and Fe at 400 eV": -3.138, "Mn_pv and Fe_pv at 400 eV": 4.313, "Mn_sv_GW and Fe_sv_GW at 900 eV": 2.311}}, {"distance_Å": 1.4, "all_electrons_eV": -2.706, "VASP_eV": {"Mn and Fe at 400 eV": -4.409, "Mn_pv and Fe_pv at 400 eV": 0.289, "Mn_sv_GW and Fe_sv_GW at 900 eV": -2.246}}, {"distance_Å": 1.5, "all_electrons_eV": -4.505, "VASP_eV": {"Mn and Fe at 400 eV": -5.128, "Mn_pv and Fe_pv at 400 eV": -2.337, "Mn_sv_GW and Fe_sv_GW at 900 eV": -4.309}}, {"distance_Å": 1.6, "all_electrons_eV": -5.257, "VASP_eV": {"Mn and Fe at 400 eV": -5.467, "Mn_pv and Fe_pv at 400 eV": -3.955, "Mn_sv_GW and Fe_sv_GW at 900 eV": -5.155}}, {"distance_Å": 1.8, "all_electrons_eV": -5.33, "VASP_eV": {"Mn and Fe at 400 eV": -5.357, "Mn_pv and Fe_pv at 400 eV": -5.022, "Mn_sv_GW and Fe_sv_GW at 900 eV": -5.289}}, {"distance_Å": 2.0, "all_electrons_eV": null, "VASP_eV": {"Mn and Fe at 400 eV": -4.686, "Mn_pv and Fe_pv at 400 eV": -4.608, "Mn_sv_GW and Fe_sv_GW at 900 eV": -4.664}}, {"distance_Å": 2.2, "all_electrons_eV": -3.887, "VASP_eV": {"Mn and Fe at 400 eV": -3.88, "Mn_pv and Fe_pv at 400 eV": -3.858, "Mn_sv_GW and Fe_sv_GW at 900 eV": -3.876}}]}, "notes_on_the_results": {"doubts": ["At 1.3, 1.4, 1.5, 1.6 Å a coupled-cluster amplitude is over 0.25, so one determinant describes the pair poorly, and MP2 and CCSD(T) are less sure there.", "At 1, 1.1, 1.2, 1.3, 1.4, 1.5, 1.6 Å MP2 is over 1.5 eV and over 10% from CCSD(T), so its second order isn't enough there."]}, "run_times": ["a free atom's levels in PySCF, in r²SCAN and then Hartree–Fock, to choose its frozen core, 2 runs (1 atoms): 7 to 9 s each on 16 vCPUs (AMD EPYC).", "all-electron runs of a free atom in PySCF: a search of its configurations in r²SCAN, and then LDA, PBE0, ωB97M-V, Hartree–Fock, MP2 and CCSD(T), 2 runs (1 atoms): 37 to 110 s each on 16 vCPUs (AMD EPYC, Intel Xeon).", "all-electron runs of the pair at each distance in PySCF: a search of its configurations in r²SCAN, and then LDA, PBE0, ωB97M-V, Hartree–Fock, MP2 and CCSD(T) (2 atoms): 8,711 s on 32 vCPUs (AMD EPYC).", "a search of the pair's configurations, in all-electron Hartree–Fock in PySCF (2 atoms): 2,964 s on 16 vCPUs (AMD EPYC).", "all-electron runs of a free atom in PySCF, from each high-spin filling of its s and d orbitals: r²SCAN, LDA, PBE0, ωB97M-V, Hartree–Fock, MP2 and CCSD(T), 2 runs (1 atoms): 79 to 98 s each on 16 vCPUs (AMD EPYC, Intel Xeon).", "a wider search of the pair's configurations, in all-electron r²SCAN in PySCF (2 atoms): 1,380 s on 32 vCPUs (AMD EPYC).", "all-electron r²SCAN single points without spin in PySCF, of the pair and its atoms (2 atoms): 263 s on 16 vCPUs (AMD EPYC)."]}